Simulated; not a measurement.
{"film": "amorphous In–Ga–Zn oxide (In:Ga:Zn = 1:3:6)", "defect": "an oxygen vacancy", "method": "Plane-wave PAW DFT in VASP 6.6.1, with the potentials In_d, Ga_d_GW, Zn, O and H, at 450 eV, in a periodic amorphous cell of about 72 metal atoms, made self-consistent at the one k-point (¼, ¼, ¼). Each run begins with a rough one in PBEsol, which in a charged cell gives a BRMIX warning, as it starts from neutral atoms. Every run is a single point at a structure that r²SCAN relaxed in our DFT code, in a cell that a learned potential had quenched. A defect's structure is a minimum from a search about one site. It needn't be the lowest there, nor its charge the stable one. The cell has one defect for about 100 O, and a uniform background cancels any charge. Its O are matched to the perfect film's by the least movement, which also names any vacant site, and a distance from the defect is from the nearest of that site and its H. r²SCAN and LAK are meta-GGAs, and HSE06 is a screened hybrid. A shift is a core electron's binding energy, as XPS sees it, less its element's mean in the perfect cell. An initial-state shift has no hole, and is that of the depth of r²SCAN's 1s level, for the metals too. A shift with the hole comes from the cost in total energy of taking an electron from one atom's O 1s, In 3d, Ga 2p or Zn 2p shell and out of the cell, while the valence electrons relax, without spin, and the atoms and the other core electrons are held. That cost less the 1s level's depth is set against its mean over eight O, or two atoms of that metal, drawn at random from the perfect cell, and the difference is added to the initial-state shift. A defect's cell is aligned with the perfect one on the levels of the half of the atoms that lie furthest from the defect. The atoms described are any hydroxyl's O, the nearest metal to any H on metal and, where electrons are trapped, the nearby metal or pair of metals whose spheres gain most s electrons in r²SCAN. Beside an H, those must also match the metals that hold the electrons in our DFT code. If that leaves no O or no metal, the most changed one is added, which is that within 4 Å whose 1s level the defect moves most, up or down. In, Ga and Zn count as bonded to O within 2.65, 2.35 and 2.5 Å, and to H within 2.45, 2.2 and 2.25, and H to O within 1.3.", "film's_making": "The film is modelled by 8 cubic, periodic and stoichiometric cells of 154 atoms, with no surface and no hydrogen of their own. A learned potential cooled each from a melt, at 10 K/ps from 1,900 to 700 K, at no pressure. r²SCAN relaxed the cells to zero pressure, though a cube keeps a shear stress of about 1 GPa, and aged them: it put a vacancy (neutral, and +2) or a proton at each O, or a hydride beside each metal atom, relaxed, undid that and relaxed again, and kept any form that was over 0.04 eV lower with no O–O or metal–metal bond. A wider search can still find lower ones. A sputtered or ALD film isn't made so, and its structure may differ.", "known_errors": "An initial-state shift can have the wrong sign beside a defect: in our first 450 or so defects, r²SCAN's hole added 0.4 to 1.0 eV at a hydroxyl, and took 0.3 to 1.0 eV from a metal with trapped electrons, 0.2 ± 0.1 from a hydride's metal and 0.1 ± 0.2 from an O beside a vacancy. Beside a charged defect that was alone, with no free carriers, the shifts would be roughly 0.2 eV higher for each positive charge and lower for each negative one, which can be 100% of them, and that isn't added. The few drawn atoms leave the zero of the shifts with a hole unsure by about 0.04 eV, or 8% of a shift of 0.5 eV. In five defects' cells, a cutoff of 600 eV or four k-points moved r²SCAN's shifts by at most 0.01 eV, or 2% of their mean size. Between gases, such shifts were within about 5% of those of PySCF with all electrons, though each metal had only two or three gases. No larger cell was tried, and no second code has repeated a film.", "lab_check": "Against hydroxyls' measured O 1s shifts in eight crystalline hydroxides and oxyhydroxides, r²SCAN's were 14% (0.16 eV) off on average, mostly too small, which passes our bar of 25%. LAK's and HSE06's were 12% off. In amorphous InGaZnO₄, ZnGa₂O₄ and ZnAl₂O₄, seven separations of O 1s from a metal's line, less the same in that metal's own oxide, were 92% (0.23 eV) off in r²SCAN, which misses that bar, though the sources themselves scatter by 0.1 to 0.3 eV. The shifts of metal–metal bonds in GaSe and InSe had the right sign and were 33% too small, but are too few for a test. No shift at a vacancy or a hydride was checked.", "series": "XPS shifts: oxygen vacancies in amorphous In–Ga–Zn oxide (In:Ga:Zn = 1:3:6)", "cell": {"name": "cell 1, site 99", "atoms_with_no_defect": "In7 Ga21 Zn42 O84", "side_Å": 12.53, "film's_density_g/cm³": 5.44}, "charge": "0", "metals_about_the_vacant_site_in_the_perfect_film": "Zn4", "atoms_within_4_Å_of_the_defect_or_described_below,_by_their_numbers_in_this_cell,_xyz_in_Å": "the vacant site: 0.00 0.00 0.00; Zn 40: -1.49 -0.55 0.23; Zn 55: 0.05 0.92 -1.39; Zn 52: 0.85 -1.51 -0.48; Zn 43: 1.20 0.33 1.39; O 96: 2.60 -0.66 -0.04; Zn 65: -1.08 2.18 1.25; O 116: -2.54 1.01 0.86; O 128: -1.36 2.24 -1.33; O 101: -1.98 -1.88 -1.18; O 149: -0.32 1.09 2.77; O 119: 1.92 1.22 -2.00; O 80: -1.83 -1.52 1.90; O 112: 1.58 -1.34 2.38; O 126: 0.13 -3.18 0.40; O 130: 0.91 -2.11 -2.33; O 70: -0.20 0.18 -3.32; Zn 62: -1.06 -1.51 -2.84; O 77: 2.10 1.88 2.14; In 0: -0.03 -2.67 2.45; Zn 30: -3.20 1.64 -0.91; Zn 45: 3.59 0.75 -0.96; Zn 60: 1.68 -0.62 -3.40; In 1: -1.85 -0.14 3.53", "atoms": [{"line": "O 1s of atom 96", "is": "the most changed O within 4 Å", "neighbours_(and_how_many_O_each_metal_has)": "Ga at 1.86 Å (4 O), Zn at 1.95 Å (4 O), Zn at 2.00 Å (3 O), Zn at 2.24 Å (4 O)", "from_the_defect_Å": 2.69, "in_the_perfect_film": "Ga at 1.84 Å (4 O), Zn at 1.93 Å (4 O), Zn at 1.97 Å (4 O), Zn at 2.39 Å (5 O)", "moved_from_there_Å": 0.13, "initial-state_shift_in_r²SCAN_eV": 0.04, "of_which_the_change_from_the_perfect_film_eV": 0.24, "shift_with_the_hole_eV": {"r²SCAN": -0.12, "LAK": -0.13, "HSE06": -0.13}}, {"line": "Zn 2p of atom 52", "is": "a metal with a share of the trapped electrons", "neighbours": "O at 1.95, 2.00 and 2.02 Å; nearest metal Zn at 2.62 Å", "from_the_defect_Å": 1.8, "in_the_perfect_film": "O at 1.95, 1.97, 2.00 and 2.01 Å; nearest metal Zn at 2.81 Å", "moved_from_there_Å": 0.24, "s_electrons_gained_in_r²SCAN": 0.05, "initial-state_shift_in_r²SCAN_eV": 0.99, "of_which_the_change_from_the_perfect_film_eV": 0.95, "shift_with_the_hole_eV": {"r²SCAN": 0.37, "LAK": 0.33, "HSE06": 0.33}}], "other_atoms_within_4_Å": {"columns": "the atom (and its neighbours), its distance from the defect in Å, its initial-state shift in r²SCAN, and the change in that from the perfect film, in eV", "rows": ["Zn 40 (3 O, was 4 O) 1.60 0.84 1.04", "Zn 55 (3 O, was 4 O) 1.66 0.94 0.96", "Zn 43 (4 O, was 5 O) 1.87 0.70 0.77", "Zn 65 (3 O) 2.74 0.68 0.20", "O 116 (Zn4) 2.87 -0.14 0.04", "O 128 (Zn3) 2.93 -0.23 0.06", "O 101 (GaZn3) 2.98 0.14 -0.06", "O 149 (In2Zn2) 3.00 -0.06 0.18", "O 119 (GaZn3) 3.02 0.06 -0.03", "O 80 (In2Zn2) 3.04 0.06 0.07", "O 112 (InGaZn) 3.16 -0.18 0.06", "O 126 (InZn3) 3.21 0.17 0.03", "O 130 (GaZn3) 3.28 0.20 -0.03", "O 70 (InZn3) 3.33 0.23 -0.01", "Zn 62 (4 O) 3.39 0.28 0.03", "O 77 (InGaZn, was InGaZn2) 3.54 -0.15 -0.08", "In 0 (6 O) 3.62 -0.31 0.03", "Zn 30 (4 O) 3.71 -0.23 0.05", "Zn 45 (4 O) 3.79 0.09 0.07", "Zn 60 (5 O) 3.84 0.02 0.03", "In 1 (5 O) 3.98 0.13 0.08"]}, "initial-state_shifts_in_r²SCAN_of_the_cell's_83_O": {"mean_change_from_the_perfect_film_of_the_12_within_4_Å_eV": 0.04, "greatest_eV": {"here": 0.9, "at_the_same_sites_in_the_perfect_film": 0.93}, "number_over_+0.8_eV": {"here": 2, "at_the_same_sites_in_the_perfect_film": 2}}, "mean_seconds_for_one_hole_on_16_vCPUs,_with_the_last_two_starting_from_r²SCAN's_orbitals": {"the start in PBEsol": 280, "r²SCAN": 336, "LAK": 414, "HSE06": 2484}, "run_times": ["r²SCAN ground state, with core levels and field gradients, in VASP, 2 runs (153 to 154 atoms): 401 to 414 s each on 16 vCPUs (Intel Xeon).", "single points with a core hole in r²SCAN, then LAK, then HSE06, in VASP, 2 runs (153 atoms): 3,058 to 3,974 s each on 16 vCPUs (AMD EPYC).", "LAK ground state, with core levels and field gradients, in VASP (153 atoms): 661 s on 16 vCPUs (AMD EPYC).", "HSE06 ground state, with core levels and field gradients, in VASP (153 atoms): 2,354 s on 16 vCPUs (AMD EPYC)."]}